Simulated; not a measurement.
{"property": "migration barrier of a dopant or an impurity", "host": "SiO2", "host_structure": "α-quartz", "guest": "Au", "defect": "interstitial Au", "charge": 1, "unpaired_electrons": 0, "choice_of_charge": "A rough first look in r²SCAN tried the charges +3, +1 and −1. This one was taken as the lowest of those over part of the gap. It needn't be the stable one at a given Fermi level.", "definition": "The highest point of the lowest path that was found on which the guest can travel without end in at least one direction, counted from the defect's lowest form (a form is a relaxed local minimum), at a fixed charge and spin. As for diffusion in equilibrium, the path needn't pass through that form, though a guest that starts there has to get out of it first. The guest may take a host atom's site while that atom stays beside it (within 3.3 Å for the lowest form, unless the path has a lower one, and about 4.7 Å on the way, or 0.3 Å more in the larger cell). It leaves out the energy to form the defect, and any trapping at others.", "method": "Plane-wave PAW DFT in our DFT code, on the host's r²SCAN lattice, with the supercell fixed and all atoms free. Forms were relaxed from many starts and joined by climbing-image elastic bands, in r²SCAN at 420 eV, in 72 sites with one mean-value k-point. The search then went on from its low forms and hops in 243 sites with the Γ point. In all it took 104 relaxations and 47 bands in r²SCAN. r²SCAN's barrier is from single points on the deciding structures, at 520 eV with one mean-value k-point. HSE06's adds to each of those the change from r²SCAN to HSE06 in the 72-site cell, where both relaxed the forms and the bands. HSE06 had no search of its own. The barrier has no spin polarisation. Single points at 420 eV, with the searches' k-points, then tested the lowest form and the highest saddle against r²SCAN's triplet and, if that lay under 2.5 eV above, against a start with opposite spins. Warnings about magnetism can come from those. A charged cell has a uniform background, and no correction, which would nearly cancel in a barrier. There is no zero-point, thermal, spin–orbit or added dispersion term.", "known_errors": "Against measured barriers of interstitials, r²SCAN missed 13 in covalent semiconductors, mostly silicon, by 0.11 eV on average (at worst 0.75 too low); 5 of H, Li and He in TiO₂, SnO₂ and In₂O₃ by 0.42 eV on average (at worst 1.15 too low); and 10 loosely measured ones, most in nitrides, by 0.43 eV on average (at worst 1.15 too low). HSE06 did about as well. None was of a halogen or in HfO₂, ZrO₂ or Al₂O₃, and a measured barrier can include trapping or be along a harder direction. The search can miss a lower form or path. A second one, with other random starts and twice the effort, moved 3 of 97 barriers by over 0.1 eV. VASP, on the same structures, came within 0.02 eV of 18 r²SCAN barriers of closed-shell defects in hosts with a gap, on average, and 0.11 at worst.", "migration_barrier_eV": {"r2SCAN": 0.33, "HSE06": 0.28}, "r2SCAN_barrier_is_for_travel": "along [0 0 1]", "directions": {"about": "These are r²SCAN's as relaxed, and those by extent count from form A. Directions and planes are in the conventional cell, and stand for their equivalents, which together may span more dimensions than one path does. All but the lowest had a lighter search, and so are upper bounds.", "r2SCAN_barriers_by_extent_of_travel_eV": {"along [0 0 1]": 0.33, "in all three dimensions": 1.09}}, "path": {"about": "Structures and energies here are r²SCAN's as relaxed, before the final single points, and energies count from form A. A letter stands for all of a form's copies by symmetry, and a hop may be taken either way. Up to five of the lowest forms are listed, with those on the path. Other atoms than those named may lie well off their sites.", "forms": {"A": {"r2SCAN_energy_eV": 0.0, "is": "Au between the sites. Nearest to the guest are 2 O at 2.06 Å."}, "B": {"r2SCAN_energy_eV": 0.18, "is": "Au between the sites. Nearest to the guest are 2 O at 2.05 to 2.11 Å."}, "C": {"r2SCAN_energy_eV": 0.5, "is": "Au between the sites. Nearest to the guest are 2 O at 2.05 Å."}}, "hops": [{"hop": 1, "between": ["A", "B"], "largest_moves": "Au by 1.3 Å", "r2SCAN_energies_along_it_eV": [0.0, 0.07, 0.33, 0.21, 0.18], "is_the_highest": true}, {"hop": 2, "between": ["A", "B"], "largest_moves": "Au by 0.9 Å", "r2SCAN_energies_along_it_eV": [0.0, 0.05, 0.22, 0.21, 0.18]}], "a_sequence_of_hops_that_repeats": [1, 2], "at_the_highest_saddle": "Nearest to the guest are 3 O at 2.18 to 2.31 Å and 1 O at 2.52 Å."}, "r2SCAN_as_relaxed_by_sites_in_the_supercell_eV": {"72": 0.28, "243": 0.33, "72, for the larger cell's form and saddle": 0.28}, "structures": {"about": "The cells are the host's r²SCAN ones. The atoms are those within 4.5 Å of the guest, in Å from it, as r²SCAN relaxed them. The saddle needn't lie beside the lowest form.", "space_group": "P3_221 (154)", "conventional_cell_ang": [[4.921, 0.0, 0.0], [-2.46, 4.262, 0.0], [0.0, 0.0, 5.416]], "supercell_ang": [[-7.381, 12.785, 0.0], [-7.381, -12.785, 0.0], [0.0, 8.523, 16.249]], "lowest_form": ["Au 0.00 0.00 0.00", "O -0.14 2.05 0.19", "O -0.14 -2.05 -0.19", "O 1.09 -1.35 2.12", "O 1.09 1.35 -2.12", "O -2.10 -0.81 -1.55", "O -2.11 0.81 1.55", "Si 1.00 -2.49 0.97", "Si 1.00 2.49 -0.97", "Si -1.65 -2.22 -0.91", "Si -1.65 2.22 0.91", "O 2.78 -0.59 -1.49", "O 2.78 0.59 1.49", "Si 1.94 -0.08 2.71", "Si 1.94 0.08 -2.71", "O 2.39 2.62 -0.19", "O 2.39 -2.62 0.19", "O 0.94 1.04 3.32", "O 0.94 -1.04 -3.32", "O -2.61 -2.63 0.30", "O -2.61 2.64 -0.30", "Si 3.37 -1.99 -0.94", "Si 3.37 1.99 0.94", "Si -3.00 -0.06 -2.70", "Si -3.00 0.06 2.70", "O -1.55 3.30 2.07", "O -1.55 -3.30 -2.07", "O 0.48 -3.86 1.60", "O 0.47 3.86 -1.60", "O -2.01 -0.60 3.78", "O -2.01 0.60 -3.79"], "highest_saddle": ["Au 0.00 0.00 0.00", "O 1.45 1.36 -0.89", "O -0.15 -1.99 1.06", "O -2.11 -0.89 -0.29", "O 0.25 2.05 1.44", "O 1.32 -0.97 -2.23", "Si 2.33 0.11 -1.58", "Si -1.58 -2.32 0.32", "Si 1.32 2.54 0.30", "O -1.75 0.58 -2.51", "Si -1.25 2.11 2.09", "Si -2.86 -0.05 -1.51", "O -1.67 0.67 2.69", "O 3.18 -0.55 -0.39", "Si 1.08 -2.32 2.11", "O -2.27 2.51 0.90", "O 1.17 -1.11 3.16", "O -1.36 -3.30 -0.91", "O 2.44 -2.46 1.27", "O -1.16 3.08 -2.07", "O 0.78 3.85 -0.42", "O -3.72 1.12 -0.82", "O 2.76 2.70 0.97", "Si -1.26 1.96 -3.24", "O 3.03 0.65 2.65", "O -2.56 -2.85 1.44", "Si 3.58 -1.98 0.24", "Si 1.20 -2.18 -3.32", "O 0.18 1.72 -3.91", "O 3.24 0.69 -2.74", "Si 2.13 0.01 3.83", "Si -3.76 2.27 0.31", "O 0.68 -3.51 -2.58"]}, "warnings_in_any_run_including_those_set_aside": {"cutoff_below_recommended": "The cutoff of 420 eV is below the recommended 500 eV.", "neb_end_point": "The last end point is at least 0.132 eV higher than another geometry on the same side of the energy maximum, so the barrier from this end point is underestimated."}, "run_times": ["a first look at one charge, with several r²SCAN relaxations side by side, in our DFT code (73 atoms): 197 s on 16 vCPUs (AMD EPYC).", "a stretch of the search, which is many r²SCAN relaxations and elastic bands, in our DFT code, 2 runs (73 to 244 atoms): 1,113 to 3,128 s each on 16 vCPUs (AMD EPYC).", "r²SCAN single point, in our DFT code, 2 runs (73 atoms): 13 to 14 s each on 16 vCPUs (AMD EPYC).", "r²SCAN single point, at the higher cutoff and on the finer mesh, in our DFT code, 4 runs (244 atoms): 48 to 71 s each on 16 vCPUs (AMD EPYC).", "relaxations in r²SCAN and then in HSE06, in our DFT code, 2 runs (73 atoms): 52 s each on 16 vCPUs (AMD EPYC).", "elastic bands in r²SCAN and then in HSE06, with their ends' relaxations, in our DFT code, 2 runs (73 atoms): 175 to 192 s each on 16 vCPUs (AMD EPYC).", "HSE06 single point, in our DFT code (73 atoms): 39 s on 16 vCPUs (AMD EPYC).", "r²SCAN single points that test a closed shell against spin-polarised states, in our DFT code, 3 runs (73 to 244 atoms): 40 to 130 s each on 16 vCPUs (AMD EPYC)."]}